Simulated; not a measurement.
{"formula": "MnCoNiGa", "space_group": "F-43m", "property": "relaxed structure and formation energy", "method": {"name": "r²SCAN", "program": "dft", "known_error": "On magnetic metals in our tests, it missed measured formation enthalpies by 0.08 eV per atom and volumes by 2% on average. Its competing phases and elements may have used one too. Put on one zero, their energies agreed within 0.13 meV per atom in nine of ten, but about one magnetic run in fifty ended in another state."}, "notes": ["A learned potential took the relaxation's first steps, and DFT finished it. No distortion of lower symmetry was looked for, except any that an order of spins or orbitals brings, so the crystal may be unstable against one.", "The hull is built from a list of measured and predicted phases of these elements, in the same method. Most of those were relaxed by a learned potential and then loosely by DFT, which in a few left the potential's cell as it was.", "In our tests the cohesive energies of 22 transition metals missed by 0.4 eV per atom on average, and a compound carries its elements' errors in proportion.", "The states at the Fermi level are averaged over about 0.1 eV.", "Our list of phases has no other structure of this formula, so none was compared.", "r²SCAN puts the magnetic metals Cr, Fe and Co too low in energy beside many of their compounds, so one that has been made can seem unstable, most of all where that element is among its competing phases. In our tests, the formation energies of CoSb, Co₂P, Zr₂Co, HfCo₂, FeGe, FeSi and Cr₃Si lay about 0.1 to 0.2 eV per atom above measured ones, but those of Pt's alloys with Cr or Fe (CrPt₃, FePt, FePt₃ and Fe₃Pt) lay about as far below.", "r²SCAN can give a metal moments that are too large, or that the real one lacks, and can choose the wrong order."], "values": {"formation_energy_eV_per_atom": -0.369, "energy_above_hull_meV_per_atom": 0, "cohesive_energy_eV_per_atom": 4.23, "band_gap_eV": 0.0, "states_at_fermi_level_per_eV_per_atom": 0.24, "unenhanced_sommerfeld_coefficient_mJ_per_K2_per_mol_of_atoms": 0.57, "density_g_per_cm3": 8.51, "volume_Å3_per_atom": 11.81, "magnetic_order": "ferromagnetic", "kind_of_order_is_decided_in_this_method": true, "net_moment_μB_per_formula_unit": 5.05, "dimensions_of_bonding": 3, "is_polar": false, "nearest_neighbours_Å": {"Co–Ga": 2.48, "Mn–Co": 2.48, "Mn–Ni": 2.48}, "neighbours": {"Mn": "4 Co at 2.48 Å, 4 Ni at 2.48 Å and 6 Ga at 2.87 Å", "Co": "4 Ga at 2.48 Å, 4 Mn at 2.48 Å and 6 Ni at 2.87 Å", "Ni": "4 Mn at 2.48 Å, 4 Ga at 2.48 Å and 6 Co at 2.87 Å", "Ga": "4 Co at 2.48 Å, 4 Ni at 2.48 Å and 6 Mn at 2.87 Å"}, "lowest_mixture_of_other_formulas": [{"formula": "Ni2MnGa", "space_group": "I4/mmm", "share_of_atoms": 0.452, "formation_energy_eV_per_atom": -0.391, "structure_is_from": "the Materials Project"}, {"formula": "Mn4Co11Ga5", "space_group": "R-3m", "share_of_atoms": 0.403, "formation_energy_eV_per_atom": -0.213, "structure_is_by_analogy": true}, {"formula": "Mn2Co", "space_group": "I4/mmm", "share_of_atoms": 0.085, "formation_energy_eV_per_atom": -0.227, "structure_is_from": "our own calculations"}, {"formula": "Ni2Ga3", "space_group": "P-3m1", "share_of_atoms": 0.06, "formation_energy_eV_per_atom": -0.426, "structure_is_from": "the Materials Project"}], "energy_above_that_mixture_meV_per_atom": -62}, "measured": ["Measured: saturation moment per atom 1.117 μB (5 K, SQUID magnetometry)."], "structure": {"cell": {"a": 5.739}, "sites": [["Mn", "4a", 0, 0, 0], ["Co", "4c", 0.25, 0.25, 0.25], ["Ni", "4d", 0.75, 0.75, 0.75], ["Ga", "4b", 0.5, 0.5, 0.5]], "relaxed_in": "r²SCAN", "before_relaxation": {"source": "a calculated one from the Open Quantum Materials Database", "space_group": "F-43m", "cell": {"a": 5.769}, "sites": [["Mn", "4a", 0, 0, 0], ["Co", "4c", 0.25, 0.25, 0.25], ["Ni", "4d", 0.75, 0.75, 0.75], ["Ga", "4b", 0.5, 0.5, 0.5]]}}, "notes_on_the_results": {"notes": ["The formation energy is relative to antiferromagnetic δ-Mn (lower in r²SCAN than its usual form), ferromagnetic fcc Co (lower in r²SCAN than its usual form), ferromagnetic fcc Ni and α-Ga.", "The relaxed crystal is itself among the listed phases, one from OQMD."]}, "run_times": {"relaxation_and_ground_state": ["The learned potential PET-OMat, first guess at the structure, which DFT may not use (4 atoms): 11 s on 4 vCPUs (AMD EPYC).", "r²SCAN single point, 8 runs (spin-polarised): from 7 s (4 atoms, 6×6×6 k-mesh) to 47 s (16 atoms, 256 k-points, light settings) on 4 vCPUs (AMD EPYC), summing to 2.9 min.", "r²SCAN single point, 2 runs (spin-polarised): 15 s (8 atoms, 864 k-points) and 18 s (16 atoms, 256 k-points, light settings) on 16 vCPUs (AMD EPYC).", "r²SCAN relaxation (4 atoms, 9×9×9 k-mesh, spin-polarised, 5 steps): 13 s on 4 vCPUs (AMD EPYC).", "r²SCAN relaxation, 4 runs (spin-polarised): from 13 s (8 atoms, 500 k-points, 6 steps) to 47 s (8 atoms, 864 k-points, 7 steps) on 16 vCPUs (AMD EPYC), summing to 93 s.", "r²SCAN single point, 2 runs (4 atoms, 1,024 k-points, spin-polarised, light settings): 18 to 66 s each on 4 vCPUs (AMD EPYC).", "r²SCAN single point (16 atoms, 256 k-points, spin-polarised, light settings): 1.8 min on 16 vCPUs (AMD EPYC).", "r²SCAN single point, with its SCF unconverged (16 atoms, 256 k-points, spin-polarised, light settings): 10 min on 4 vCPUs (AMD EPYC).", "r²SCAN single point with band energies, 2 runs (4 atoms, 16×16×16 k-mesh, spin-polarised): 19 s (bands at 5 k-points) and 23 s (bands at 145 k-points) on 4 vCPUs (AMD EPYC).", "Together these used 2.1 vCPU-hours."]}}